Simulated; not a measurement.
{"material": "amorphous Si₀.₈Nb₀.₂O₂.₁ on SiGe₃", "family": "amorphous insulators on silicon, germanium and other cubic channels", "design": {"channel": "SiGe3", "host": "Si", "guest": "Nb", "share": 0.2, "nitrogen": 0}, "what": "one cell of amorphous Si₀.₈Nb₀.₂O₂.₁", "formula": "Nb8O84Si32", "method": "Quenched from the melt with the learned potential PET-MAD, which also gave the vibrations, and relaxed with its cell in r²SCAN (our DFT code). The gap with vibrations is from one snapshot, so its difference from the gap at rest is noisy. A gap is at Γ. It passes over one filled level for every 20 anions, and up to as many empty ones that are spread over fewer than ten atoms. The optical permittivity is from r²SCAN in VASP.", "check_against_measurements": {"summary": "This method failed its check, against internal photoemission from one group on 12 channels and photoemission from seven groups on silicon. Between channels, a change in the insulator's conduction edge over the channel's valence edge was 0.68 eV off (root mean square), where 0.5 was allowed and predicting no change gives 0.70. A change of insulator was 0.69 eV off for electrons, against 0.64, and 0.87 for holes, against 0.92. Without silica, both were about twice as far off as predicting no change. Against internal photoemission, the conduction edges of insulators other than silica lay 0.5 eV too low on silicon, on average, and 0.5 eV too high on germanium. Barriers for holes were 0.7 eV too high on average, and Al₂O₃'s and HfO₂'s on silicon 0.9 to 2.3 eV too high. Nine of the alloy channels weren't compared, SiGe among them. The channel's gap, which the barrier for electrons subtracts, is unchecked, as are the density, the permittivity and the bonds.", "properties": {}}, "caveats": ["By our own rule, a cell is partly crystallised if its cations' strongest Bragg peak is over half a perfect crystal's. Glassy ones have 0.15 to 0.4 of it, and some lie between.", "The hybrid's gaps of these glasses can miss those of real films by about 2 eV either way. Silica's is 9.9 eV against a measured 8.9 (Afanas'ev and Stesmans, 2000)."], "quench_ps": 13.8, "partly_crystallised": false, "density_g_cm3": 2.617, "optical_permittivity_zz": 2.487, "gap_ev": {"r2scan": 4.069, "hse06": 5.229, "dielectric_dependent_pbe0": 7.503, "dielectric_dependent_pbe0_with_vibrations": 7.409}, "cations": {"Nb": {"anions_around": 5.5, "median_bond_angstrom": 1.938}, "Si": {"anions_around": 4.031, "median_bond_angstrom": 1.621}}, "largest_force_left_ev_angstrom": 0.034, "structure_from_learned_potential": {"lattice_angstrom": [[12.375, 0.0, 0.0], [0.0, 12.375, 0.0], [0.0, 0.0, 12.375]], "sites_fractional": [["O", 0.7112, 0.4346, 0.2361], ["O", 0.9661, 0.7337, 0.422], ["O", 0.0978, 0.5354, 0.1188], ["O", 0.6259, 0.291, 0.0977], ["Si", 0.6564, 0.4325, 0.6926], ["O", 0.3215, 0.8036, 0.0479], ["Si", 0.1814, 0.598, 0.4553], ["O", 0.8604, 0.3203, 0.569], ["Nb", 0.128, 0.6786, 0.789], ["O", 0.4777, 0.7532, 0.4449], ["O", 0.3767, 0.4647, 0.6057], ["O", 0.1406, 0.1453, 0.0054], ["Si", 0.425, 0.4617, 0.728], ["O", 0.7876, 0.9681, 0.6917], ["Si", 0.1082, 0.2775, 0.0161], ["O", 0.4304, 0.2118, 0.7217], ["Si", 0.6195, 0.4135, 0.1461], ["Nb", 0.7649, 0.9869, 0.0191], ["Si", 0.2488, 0.1626, 0.5348], ["Si", 0.4062, 0.809, 0.1496], ["O", 0.938, 0.3791, 0.7565], ["O", 0.8324, 0.4441, 0.4036], ["Si", 0.0232, 0.0748, 0.4601], ["Si", 0.8468, 0.1516, 0.2933], ["O", 0.2365, 0.9729, 0.9448], ["Si", 0.1415, 0.9411, 0.2891], ["O", 0.5474, 0.146, 0.448], ["O", 0.5337, 0.2275, 0.913], ["Nb", 0.5902, 0.6788, 0.794], ["O", 0.1715, 0.5345, 0.8214], ["O", 0.3304, 0.1264, 0.4409], ["Si", 0.5965, 0.1908, 0.0221], ["O", 0.9334, 0.456, 0.2225], ["O", 0.5181, 0.7457, 0.1173], ["O", 0.6976, 0.2867, 0.4353], ["O", 0.2816, 0.0911, 0.6412], ["Si", 0.675, 0.1594, 0.4477], ["Si", 0.3176, 0.4022, 0.5047], ["O", 0.073, 0.972, 0.3993], ["O", 0.7179, 0.8893, 0.9251], ["O", 0.7073, 0.6619, 0.9238], ["O", 0.9512, 0.139, 0.3698], ["Si", 0.8544, 0.2955, 0.6972], ["Si", 0.8338, 0.0725, 0.6282], ["O", 0.3168, 0.0904, 0.1044], ["O", 0.9787, 0.6061, 0.8309], ["O", 0.35, 0.8386, 0.831], ["O", 0.7028, 0.9039, 0.1247], ["O", 0.3382, 0.4081, 0.8133], ["O", 0.7291, 0.6763, 0.1082], ["O", 0.0762, 0.0151, 0.1867], ["Si", 0.2728, 0.8466, 0.935], ["O", 0.5418, 0.7585, 0.9089], ["O", 0.6958, 0.7712, 0.7312], ["O", 0.2716, 0.29, 0.552], ["O", 0.8009, 0.4877, 0.9083], ["O", 0.3457, 0.8615, 0.6062], ["O", 0.2608, 0.6978, 0.7138], ["O", 0.8647, 0.0892, 0.1761], ["O", 0.4415, 0.5786, 0.331], ["O", 0.6534, 0.4953, 0.0505], ["Si", 0.2067, 0.4611, 0.1206], ["Si", 0.4065, 0.4623, 0.2853], ["O", 0.1008, 0.6277, 0.5534], ["O", 0.7342, 0.1169, 0.5559], ["Si", 0.0367, 0.7142, 0.3129], ["O", 0.1187, 0.6157, 0.3418], ["O", 0.7368, 0.1038, 0.3445], ["Nb", 0.6445, 0.7728, 0.0362], ["O", 0.1216, 0.1474, 0.5071], ["O", 0.5369, 0.3937, 0.7192], ["O", 0.8437, 0.8013, 0.5828], ["O", 0.1662, 0.7709, 0.9032], ["O", 0.6913, 0.549, 0.7443], ["O", 0.8859, 0.5667, 0.0545], ["O", 0.4875, 0.0183, 0.614], ["O", 0.1439, 0.3411, 0.9078], ["O", 0.2685, 0.4805, 0.0054], ["Si", 0.8297, 0.4039, 0.2789], ["Si", 0.4298, 0.057, 0.1591], ["Si", 0.7405, 0.8548, 0.6417], ["Si", 0.2624, 0.0925, 0.9887], ["O", 0.8418, 0.2757, 0.261], ["O", 0.8678, 0.1671, 0.7155], ["O", 0.7071, 0.1246, 0.9898], ["Nb", 0.8729, 0.5176, 0.7838], ["Si", 0.7582, 0.5713, 0.0127], ["O", 0.9397, 0.0431, 0.5567], ["Nb", 0.959, 0.7005, 0.5734], ["O", 0.3594, 0.7551, 0.2578], ["O", 0.6421, 0.8743, 0.5573], ["Si", 0.4436, 0.0866, 0.3934], ["O", 0.1654, 0.3345, 0.1179], ["O", 0.5006, 0.4232, 0.2018], ["O", 0.4633, 0.9583, 0.4109], ["Nb", 0.4888, 0.8769, 0.537], ["Si", 0.9709, 0.5584, 0.151], ["O", 0.3904, 0.3868, 0.3938], ["Si", 0.433, 0.1764, 0.8487], ["O", 0.2152, 0.4734, 0.4674], ["O", 0.9616, 0.6705, 0.2164], ["O", 0.4497, 0.1206, 0.2686], ["O", 0.4271, 0.0464, 0.8158], ["O", 0.4886, 0.7587, 0.6901], ["O", 0.2922, 0.4731, 0.2181], ["O", 0.2627, 0.9663, 0.2807], ["Si", 0.2328, 0.4397, 0.8855], ["O", 0.4699, 0.5751, 0.779], ["O", 0.9237, 0.9955, 0.9956], ["O", 0.0985, 0.8185, 0.2669], ["Si", 0.3909, 0.6927, 0.369], ["O", 0.2875, 0.6743, 0.4474], ["O", 0.0364, 0.7598, 0.6975], ["Si", 0.7685, 0.3777, 0.4946], ["Nb", 0.9933, 0.0879, 0.0899], ["O", 0.8854, 0.5843, 0.6322], ["O", 0.4499, 0.93, 0.1627], ["O", 0.524, 0.0996, 0.0777], ["Si", 0.4053, 0.0831, 0.6875], ["O", 0.9854, 0.2419, 0.0498], ["O", 0.6839, 0.4469, 0.5652], ["O", 0.321, 0.186, 0.9183], ["O", 0.7379, 0.3401, 0.7399], ["Si", 0.3598, 0.7857, 0.7114]]}, "structure_after_r2scan": {"lattice_angstrom": [[11.986, -0.254, 0.055], [-0.254, 12.611, 0.15], [0.055, 0.15, 12.542]], "sites_fractional": [["O", 0.7175, 0.4294, 0.2318], ["O", 0.9499, 0.7151, 0.4149], ["O", 0.1056, 0.5393, 0.1078], ["O", 0.6294, 0.2869, 0.0996], ["Si", 0.6502, 0.4363, 0.6848], ["O", 0.3169, 0.8128, 0.0443], ["Si", 0.1767, 0.5897, 0.4486], ["O", 0.8598, 0.3261, 0.5686], ["Nb", 0.1192, 0.6786, 0.7967], ["O", 0.4799, 0.7572, 0.437], ["O", 0.3657, 0.4777, 0.5987], ["O", 0.1453, 0.1475, 0.0136], ["Si", 0.4142, 0.4685, 0.7189], ["O", 0.7812, 0.9703, 0.6914], ["Si", 0.1098, 0.2756, 0.0225], ["O", 0.4551, 0.2037, 0.7216], ["Si", 0.6209, 0.4061, 0.1466], ["Nb", 0.7641, 0.9811, 0.019], ["Si", 0.255, 0.1654, 0.5402], ["Si", 0.4024, 0.808, 0.1455], ["O", 0.9365, 0.3837, 0.7555], ["O", 0.8367, 0.4468, 0.4008], ["Si", 0.0243, 0.0794, 0.4679], ["Si", 0.8516, 0.1572, 0.3024], ["O", 0.2302, 0.976, 0.9399], ["Si", 0.1436, 0.9448, 0.3036], ["O", 0.537, 0.1481, 0.4498], ["O", 0.5502, 0.2212, 0.9134], ["Nb", 0.5904, 0.6786, 0.7908], ["O", 0.1546, 0.5344, 0.8316], ["O", 0.3212, 0.1287, 0.4367], ["Si", 0.6071, 0.1869, 0.0254], ["O", 0.943, 0.4623, 0.2223], ["O", 0.5114, 0.7429, 0.1095], ["O", 0.6919, 0.2914, 0.4389], ["O", 0.2946, 0.0932, 0.6417], ["Si", 0.6686, 0.1653, 0.4533], ["Si", 0.3098, 0.4079, 0.5026], ["O", 0.0756, 0.9788, 0.412], ["O", 0.7205, 0.8868, 0.9225], ["O", 0.7031, 0.6552, 0.9193], ["O", 0.9602, 0.1447, 0.3751], ["Si", 0.8515, 0.3006, 0.6954], ["Si", 0.825, 0.0794, 0.6317], ["O", 0.3174, 0.0767, 0.1021], ["O", 0.9622, 0.6127, 0.8315], ["O", 0.3454, 0.846, 0.8271], ["O", 0.6984, 0.894, 0.1205], ["O", 0.3237, 0.412, 0.802], ["O", 0.7288, 0.6725, 0.1001], ["O", 0.0806, 0.0167, 0.2018], ["Si", 0.2666, 0.8528, 0.9314], ["O", 0.539, 0.754, 0.9037], ["O", 0.7028, 0.7694, 0.7278], ["O", 0.2827, 0.291, 0.5533], ["O", 0.7936, 0.4824, 0.9102], ["O", 0.3401, 0.8524, 0.6034], ["O", 0.2607, 0.6912, 0.7256], ["O", 0.8669, 0.0915, 0.1913], ["O", 0.4588, 0.5859, 0.3149], ["O", 0.6469, 0.4917, 0.052], ["Si", 0.2128, 0.4641, 0.1139], ["Si", 0.4109, 0.4698, 0.2814], ["O", 0.101, 0.6312, 0.5442], ["O", 0.7228, 0.1246, 0.5634], ["Si", 0.0326, 0.711, 0.3113], ["O", 0.1154, 0.6147, 0.3369], ["O", 0.7362, 0.1116, 0.356], ["Nb", 0.643, 0.7658, 0.0287], ["O", 0.122, 0.1504, 0.5228], ["O", 0.5245, 0.3992, 0.7081], ["O", 0.8559, 0.81, 0.5828], ["O", 0.1563, 0.7748, 0.9049], ["O", 0.689, 0.5477, 0.7408], ["O", 0.8867, 0.5639, 0.0514], ["O", 0.4955, 0.0063, 0.6204], ["O", 0.1395, 0.3384, 0.912], ["O", 0.2766, 0.4791, 0.9983], ["Si", 0.8372, 0.4048, 0.2795], ["Si", 0.4311, 0.0486, 0.1614], ["Si", 0.7467, 0.8563, 0.638], ["Si", 0.2644, 0.0905, 0.9877], ["O", 0.8517, 0.2795, 0.269], ["O", 0.8603, 0.174, 0.7158], ["O", 0.7198, 0.1231, 0.9967], ["Nb", 0.8624, 0.514, 0.7835], ["Si", 0.7555, 0.568, 0.0102], ["O", 0.9312, 0.051, 0.5595], ["Nb", 0.9584, 0.698, 0.568], ["O", 0.3536, 0.751, 0.2532], ["O", 0.647, 0.8699, 0.5527], ["Si", 0.4345, 0.0838, 0.3914], ["O", 0.1695, 0.3382, 0.1184], ["O", 0.5007, 0.4142, 0.2056], ["O", 0.4584, 0.9608, 0.4177], ["Nb", 0.4881, 0.8733, 0.5355], ["Si", 0.9772, 0.562, 0.1445], ["O", 0.385, 0.4031, 0.3931], ["Si", 0.4477, 0.1697, 0.8481], ["O", 0.1958, 0.4643, 0.4681], ["O", 0.971, 0.6743, 0.2034], ["O", 0.4515, 0.1137, 0.2671], ["O", 0.4361, 0.0428, 0.8184], ["O", 0.4885, 0.7622, 0.6919], ["O", 0.2965, 0.4829, 0.2119], ["O", 0.2705, 0.9678, 0.2935], ["Si", 0.2254, 0.4419, 0.8842], ["O", 0.466, 0.576, 0.7721], ["O", 0.9271, 0.9905, 0.0129], ["O", 0.0955, 0.8236, 0.2861], ["Si", 0.3985, 0.6895, 0.3597], ["O", 0.2966, 0.6517, 0.4386], ["O", 0.0424, 0.7528, 0.6926], ["Si", 0.7684, 0.3822, 0.4931], ["Nb", 0.9962, 0.0854, 0.1047], ["O", 0.8821, 0.5845, 0.6309], ["O", 0.4538, 0.9248, 0.166], ["O", 0.529, 0.0948, 0.0796], ["Si", 0.42, 0.0785, 0.6899], ["O", 0.9847, 0.2357, 0.0607], ["O", 0.684, 0.452, 0.5602], ["O", 0.3315, 0.1814, 0.9163], ["O", 0.732, 0.3472, 0.7344], ["Si", 0.3564, 0.786, 0.714]]}, "run_times": ["r²SCAN and HSE06 on the channel's crystal in our DFT code (8 atoms): 227 s on 16 vCPUs (AMD EPYC).", "melt, quench and vibrations of the glass with PET-MAD, 6 runs (124 atoms): 2,899 to 3,081 s each on 4 vCPUs (AMD EPYC).", "r²SCAN relaxation of the glass in our DFT code, 6 runs (124 atoms): 140 to 520 s each on 16 vCPUs (AMD EPYC, Intel Xeon).", "levels of the glass in our DFT code, once with HSE06 and twice with dielectric-dependent PBE0, 6 runs (124 atoms): 265 to 949 s each on 16 vCPUs (AMD EPYC, Intel Xeon).", "melt and quench of the insulator on the channel with PET-MAD, 10 runs (228 atoms): 927 to 2,066 s each on 16 vCPUs (AMD EPYC).", "r²SCAN relaxation of the stack in our DFT code, 10 runs (228 atoms): 238 to 492 s each on 16 vCPUs (Intel Xeon)."]}